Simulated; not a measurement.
{"formula": "VCoB", "space_group": "Cmcm", "property": "Bader charges", "method": {"name": "r²SCAN, with Bader's analysis of the density", "program": "our DFT code", "known_error": "In our tests on over 100 crystals, our DFT code's and VASP's mean charges of an element differed by 0.01 e in the median, and by about 0.3 e at most, in perchlorates, where our DFT code's match a calculation with all the electrons."}, "notes": ["A Bader charge is not an oxidation state: in a salt it's usually smaller, and in an alloy it also counts how the atoms share the space.", "Our own script averages the atoms' charges, and gives any maximum of the density on a bond between two like atoms of a non-metal or metalloid to those atoms.", "Electrons between the atoms, as in an electride, count as an atom's unless the density has a maximum there.", "The remaining notes are on the crystal's structure and ground state.", "r²SCAN puts the magnetic metals Cr, Fe and Co too low in energy beside many of their compounds, so one that has been made can seem unstable, most of all where that element is among its competing phases.", "r²SCAN can give a metal moments that are too large, or that the real one lacks, and can choose the wrong order."], "values": {"mean_charges_e": {"V": 1.21, "Co": -0.28, "B": -0.93}, "mean_basin_volumes_Å3": {"V": 8.6, "Co": 12.2, "B": 8.2}}, "structure": {"cell": {"a": 3.005, "b": 13.211, "c": 2.923}, "sites": [["V", "4c", 0, 0.0897, 0.25], ["Co", "4c", 0, 0.2979, 0.25], ["B", "4c", 0, 0.4646, 0.25]], "relaxed_in": "r²SCAN", "starting_structure": "a calculated one from the Alexandria database"}, "ground_state": {"method": "r²SCAN", "program": "our DFT code", "energy_above_hull_meV_per_atom": 75, "magnetic_order": "ferromagnetic"}, "run_times": {"this_property": ["Our DFT code, r²SCAN single point with Bader charges (6 atoms, 1,408 k-points, spin-polarised): 67 s on 4 vCPUs (Intel Xeon)."]}}